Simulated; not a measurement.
{"formula": "MnCo3Ge2", "space_group": "P-3m1", "property": "plasma frequency and Fermi velocity", "method": {"name": "r²SCAN", "program": "The DFT code and BoltzTraP2 26.3.1", "known_error": "In our tests on 28 metals, its plasma frequencies missed the measured ones by 13% in the median and were mostly too high, most of all in the magnets Fe and FeSn, at 1.7 and 2.6 times the measured."}, "notes": ["BoltzTraP2 interpolated the bands from 424 irreducible k-points. The sums over the Fermi surface are at 300 K, without spin–orbit coupling. The plasma frequency is Drude's, unscreened. All electrons are taken to have one mean free path λ, which isn't calculated. Correlations that make electrons heavier are left out.", "These are the figures of the magnetic order that is given, and can change much with that order.", "The remaining notes are on the crystal's structure and ground state.", "r²SCAN puts the magnetic metals Cr, Fe and Co too low in energy beside many of their compounds, so one that has been made can seem unstable, most of all where that element is among its competing phases.", "r²SCAN can give a metal moments that are too large, or that the real one lacks, and can choose the wrong order."], "values": {"plasma_frequency_eV": 4.5, "rms_fermi_velocity_1e5_m_per_s": 5.53, "resistivity_times_mean_free_path_1e-16_ohm_m2": 14.3, "lowest_plasma_frequency_eV": 3.98, "highest_plasma_frequency_eV": 4.74, "resistivity_times_mean_free_path_along_best_axis_1e-16_ohm_m2": 12.7, "resistivity_times_mean_free_path_along_worst_axis_1e-16_ohm_m2": 18.9, "spin_polarisation_of_current_percent": 87}, "structure": {"cell": {"a": 4.023, "c": 10.052}, "sites": [["Mn", "2d", "1/3", "2/3", 0.1664], ["Co", "2c", 0, 0, 0.2531], ["Co", "2d", "1/3", "2/3", 0.4207], ["Co", "2d", "1/3", "2/3", 0.9203], ["Ge", "1a", 0, 0, 0], ["Ge", "1b", 0, 0, 0.5], ["Ge", "2d", "1/3", "2/3", 0.6815]], "relaxed_in": "r²SCAN", "starting_structure": "a calculated one from the Alexandria database"}, "ground_state": {"method": "r²SCAN", "program": "dft", "energy_above_hull_meV_per_atom": 52, "magnetic_order": "ferromagnetic"}, "notes_on_the_results": {"notes": ["The plasma frequency is 4.74 eV in the ab plane and 3.98 along c, with a root mean square of 4.50.", "The resistivity times λ is 12.7 × 10⁻¹⁶ Ω m² in the ab plane and 18.9 along c, with a harmonic mean of 14.3.", "The mean plasma frequency is 4.35 eV for the majority spin and 1.14 eV for the minority spin, which add in squares. In these sums the two spins have 0.23 and 0.06 states per eV and atom, with root-mean-square velocities of 6.04 and 3.01 × 10⁵ m/s. With one relaxation time, the current's spin polarisation is 87%, in favour of the majority spin."]}, "run_times": {"this_property": ["r²SCAN single point with band energies, 3 runs (12 atoms, 576 k-points, spin-polarised): from 3 s (bands at 69 k-points) to 4 s (bands at 424 k-points) on one H100 GPU, summing to 11 s.", "r²SCAN single point with band energies, 2 runs (12 atoms, 576 k-points, bands at 320 k-points, spin-polarised): 63 s to 1.9 min each on 4 vCPUs (Intel Xeon 6975P-C).", "BoltzTraP2, band interpolation and Boltzmann transport, 3 runs (12 atoms, 14 bands): from 8 s (69 irreducible k-points) to 11 s (424 irreducible k-points) on 4 vCPUs (Intel Xeon), summing to 28 s.", "Together these used 14 vCPU-minutes and 11 s of an H100."]}}